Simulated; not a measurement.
{"formula": "Cs3NpCl6", "space_group": "C2/m", "property": "relaxed structure and formation energy", "method": {"name": "r²SCAN+U (U = 1 eV on Np)", "program": "dft", "known_error": "On 18 oxides and halides of Np and Pu in our tests, each left out of the fit of its elements' energies, it missed measured formation enthalpies by 0.04 eV per atom on average, but, partly against estimated enthalpies, it put some halides 0.05 to 0.27 too low."}, "notes": ["A learned potential took the relaxation's first steps, and DFT finished it. No distortion of lower symmetry was looked for, except any that an order of spins or orbitals brings, so the crystal may be unstable against one.", "The values with spin–orbit coupling rest on a further run, with no atom moved and the spins started along c. All the others leave it out.", "The hull is built from a list of measured and predicted phases of these elements, in the same method. Most of those were relaxed by a learned potential and then loosely by DFT, which in a few left the potential's cell as it was.", "The energies of the metals with a U, and of O₂, F₂ and Cl₂, each have a shift that is fitted to measured formation enthalpies.", "In our tests on halides, partly against estimated enthalpies, the method favoured trivalent Np too much, by up to 0.25 eV per atom, which bears on the energy above the hull.", "A label such as Cs1 counts that element's sites, in the structure's order.", "The formation energy is relative to bcc Cs, Np's fitted energy and Cl₂'s fitted energy.", "The moments on neptunium are the spins alone, without the orbital moment, which opposes the spin and is usually as large or larger. The real moments on neptunium, and their order, may be quite different, or they may vanish.", "Neptunium has no stable isotope, so this crystal is radioactive.", "The formation energy isn't corrected for spin–orbit coupling.", "In our tests on NpO₂ and PuO₂, the gap in r²SCAN+U was 0.9 to 1.4 eV too narrow (against the measured gaps in McCleskey et al., J. Appl. Phys. 113, 013515, 2013).", "With spin–orbit coupling a gap in r²SCAN+U is usually too narrow, so it needn't be nearer the real one than the gap without.", "r²SCAN+U can choose the wrong magnetic order, or give one to a crystal that really has none."], "caution": "Some of these results are doubtful; see the notes after them.", "structure": {"cell": {"a": 13.97, "b": 8.064, "c": 8.511, "beta": 122.25}, "sites": [["Cs", "2a", 0, 0, 0], ["Cs", "4i", 0.2417, 0, 0.7276], ["Np", "2d", 0, 0.5, 0.5], ["Cl", "4i", 0.2869, 0, 0.178], ["Cl", "8j", 0.073, 0.2634, 0.3542]], "relaxed_in": "r²SCAN+U (U = 1 eV on Np)", "before_relaxation": {"source": "a calculated one from the Alexandria database", "space_group": "C2/m", "cell": {"a": 14.086, "b": 8.252, "c": 8.537, "beta": 123.04}, "sites": [["Cs", "2a", 0, 0, 0], ["Cs", "4i", 0.2426, 0, 0.723], ["Np", "2d", 0, 0.5, 0.5], ["Cl", "4i", 0.2891, 0, 0.173], ["Cl", "8j", 0.068, 0.2684, 0.3501]]}}, "values": {"formation_energy_eV_per_atom": -2.352, "energy_above_hull_meV_per_atom": 27, "band_gap_eV": 2.84, "gap_is_direct": false, "least_direct_gap_eV": 2.86, "density_g_per_cm3": 3.48, "volume_Å3_per_atom": 40.54, "magnetic_order": "ferromagnetic", "kind_of_order_is_decided_in_this_method": false, "net_moment_μB_per_formula_unit": 4.0, "band_gap_with_spin_orbit_eV": 2.73, "dimensions_of_bonding": 3, "is_polar": false, "nearest_neighbours_Å": {"Np–Cl": 2.75, "Cs–Cl": 3.37}, "neighbours": {"Cs1": "6 Cl (4 at 3.37 and 2 at 3.45 Å) [CsCl₆ octahedron, angles 78 to 102°]", "Cs2": "7 Cl (5 at 3.49 to 3.57 and 2 at 4.17 Å) [2 more Cl at 4.59 Å]", "Np": "6 Cl (4 at 2.75 and 2 at 2.77 Å) [NpCl₆ octahedron]", "Cl1": "1 Np at 2.77 Å and 4 Cs (1 at 3.45, 1 at 3.54 and 2 at 4.17 Å)", "Cl2": "1 Np at 2.75 Å and 3 Cs (1 at 3.37, 1 at 3.49 and 1 at 3.57 Å)"}, "lowest_mixture_of_other_formulas": [{"formula": "Cs2NpCl5", "space_group": "Pnma", "share_of_atoms": 0.8, "formation_energy_eV_per_atom": -2.408, "structure_is_by_analogy": true}, {"formula": "CsCl", "space_group": "Pm-3m", "share_of_atoms": 0.2, "formation_energy_eV_per_atom": -2.236, "structure_is_from": "the Materials Project"}], "energy_above_that_mixture_meV_per_atom": 21}, "notes_on_the_results": {"notes": ["The crystal lies 27 meV per atom above another structure of this formula, one built by analogy with a form of Cs₃PrCl₆, in space group C2/c. That structure has a formation energy of −2.379 eV per atom and 37.6 Å³ per atom, and is listed with 40 atoms in its primitive cell. On its own mesh of k-points, that structure's gap is 2.8 eV in r²SCAN+U (a full calculation may find another magnetic order, and a gap that differs by about 1 eV).", "The relaxed crystal is itself among the listed phases, one from Alexandria.", "The magnetic order is undecided, since the lowest states are too close to rank with confidence. The spins lie 8.1 Å or more apart and hardly couple, so they would be paramagnetic at all but the lowest temperatures.", "Occupations of the f shells' natural orbitals, out of 1 for each spin, with U = 1 eV on Np: Np, majority 1.00 × 4, 0.04 × 2, 0.01 and minority 0.04 × 2, 0.03, 0.01 × 3, 0.00. These 5f orbitals are found without spin–orbit coupling, which would mix them, so the real states are combinations of them.", "The electrons with a U may settle in several states, and this is the lowest that a search found in this cell.", "The band gap is indirect, from the zone-boundary point k = (0.5, 0.5, −0.5) to the zone-boundary point k = (1, 0, −0.5). Both edges of the gap belong to the majority spin. The least direct gap within one spin lies at the zone-boundary point k = (0.5, 0.5, −0.5). Here k is in the reciprocal axes of the conventional cell."]}, "run_times": {"relaxation_and_ground_state": ["The learned potential PET-OMat, first guess at the structure, which DFT may not use (10 atoms): 9 s on 4 vCPUs (AMD EPYC).", "r²SCAN+U single point, 9 runs (10 atoms, spin-polarised): from 29 s (16 k-points, light settings) to 2.7 min (24 k-points) on 4 vCPUs (Intel Xeon), summing to 7.5 min.", "r²SCAN+U single point, 5 runs (20 atoms, spin-polarised, light settings): from 18 s (15 k-points) to 31 s (18 k-points) on 16 vCPUs (Intel Xeon), summing to 2.1 min.", "r²SCAN+U search for the lowest filling of the orbitals, 2 runs (10 atoms, 9 k-points, spin-polarised, light settings): 21 to 84 s each on 4 vCPUs (Intel Xeon).", "r²SCAN+U relaxation, 3 runs (spin-polarised): from 64 s (10 atoms, 24 k-points, 10 steps) to 2.0 min (20 atoms, 60 k-points, 2 steps) on 16 vCPUs, summing to 4.5 min.", "r²SCAN+U single point with band energies, 2 runs (10 atoms, 120 k-points, spin-polarised): 18 s (bands at 44 k-points) and 46 s (bands at 74 k-points) on 16 vCPUs.", "r²SCAN+U single point with band energies (10 atoms, 16 k-points, bands at 14 k-points, spin-polarised): 52 s on 4 vCPUs (Intel Xeon).", "r²SCAN+U+SOC single point with band energies, 2 runs (10 atoms, 16 k-points): 3.7 min (bands at 14 k-points) and 4.3 min (with a search for the band edges over many further k-points) on 16 vCPUs.", "Together these used 4.9 vCPU-hours."]}}